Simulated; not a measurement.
{"formula": "Nd2HgO4", "space_group": "C2/m", "property": "dielectric response", "method": {"name": "r²SCAN perturbation theory, at 0 K", "program": "our DFT code", "known_error": "In our tests against measurements, in r²SCAN, electronic permittivities of main-group and closed-shell compounds were typically 4% too high (65 crystals), and static ones under 20 were 4% off (85, mostly measured at room temperature); in oxides with 4f in the core, three electronic ones were within 7% and four static ones under 30 were 1 to 22% off."}, "notes": ["The indices and the reflectance, at normal incidence, hold well below the gap and above the vibrations, and the polarisability is by Clausius and Mossotti's relation. A single permittivity is a mean over directions, and the single index and the reflectance follow from the mean electronic permittivity. The principal indices are listed lowest first, and the birefringence is their spread.", "Tensors have x along a and y in the plane of a and b, and a Born tensor is that of the atom at its site's listed position, with a row for each direction of the field. An element's sites are numbered in the structure's order.", "The listed frequencies are harmonic, at Γ and transverse, with each degenerate set given once. Stability away from Γ wasn't calculated.", "The values leave out spin–orbit coupling.", "The remaining notes are on the crystal's structure and ground state.", "Nd is calculated as trivalent, with its 4f electrons held in the core, so their moment and levels are left out. Its PAW file is pslibrary's, regenerated with an added f projector that was set by agreement with VASP.", "The gap in r²SCAN is usually too narrow, but the 4f levels that are left out, above all Pr's and Tb's, can really lie inside a wide gap, and make the real one narrower still.", "The ground state's values with spin–orbit coupling are our DFT code's without it, plus the changes that VASP finds in r²SCAN, since our DFT code can't add it with our PAW files that hold 4f electrons in the core."], "values": {"static_permittivity": 12.3, "electronic_permittivity": 4.38, "ionic_permittivity": 7.95, "refractive_index": 2.09, "principal_refractive_indices": [2.039, 2.053, 2.183], "birefringence": 0.144, "reflectance_below_the_gap": 0.125, "electronic_polarisability_Å3_per_formula_unit": 14.8, "static_permittivity_tensor": [[13.0, 0, -1.2], [0, 12.4, 0], [-1.2, 0, 11.5]], "electronic_permittivity_tensor": [[4.6, 0, -0.25], [0, 4.16, 0], [-0.25, 0, 4.39]], "born_charges_e": [{"site": "Nd1", "mean": 3.88, "tensor": [[3.93, 0, -0.31], [0, 3.81, 0], [0.05, 0, 3.89]]}, {"site": "Nd2", "mean": 4.03, "tensor": [[4.0, 0, -0.01], [0, 4.22, 0], [-0.24, 0, 3.88]]}, {"site": "Hg", "mean": 1.56, "tensor": [[2.36, 0, -0.72], [0, 0.75, 0], [-0.78, 0, 1.58]]}, {"site": "O1", "mean": -2.62, "tensor": [[-2.73, 0, 0.04], [0, -2.74, 0], [-0.03, 0, -2.38]]}, {"site": "O2", "mean": -2.62, "tensor": [[-2.55, 0, 0.17], [0, -2.8, 0], [0.12, 0, -2.52]]}, {"site": "O3", "mean": -2.14, "tensor": [[-2.37, 0, 0.54], [0, -1.58, 0], [0.57, 0, -2.46]]}, {"site": "O4", "mean": -2.1, "tensor": [[-2.64, 0, 0.29], [0, -1.66, 0], [0.31, 0, -1.99]]}], "infrared_active_frequencies_cm-1": [72, 73, 113, 115, 160, 175, 203, 255, 269, 277, 308, 325, 368, 420, 472, 480, 605, 646], "permittivity_that_each_adds": [0.07, 0.02, 0.0, 0.04, 0.78, 0.01, 0.21, 1.29, 2.21, 1.02, 1.36, 0.07, 0.08, 0.21, 0.27, 0.07, 0.05, 0.2], "other_optical_frequencies_cm-1": [56, 65, 85, 98, 105, 110, 158, 170, 192, 235, 253, 284, 306, 314, 321, 395, 408, 412, 534, 639, 661], "highest_polar_longitudinal_frequency_cm-1": 712}, "structure": {"cell": {"a": 13.905, "b": 3.819, "c": 10.279, "beta": 121.03}, "sites": [["Nd", "4i", 0.1198, 0, 0.4588], ["Nd", "4i", 0.3406, 0, 0.2007], ["Hg", "4i", 0.3852, 0, 0.8388], ["O", "4i", 0.0805, 0, 0.6541], ["O", "4i", 0.2706, 0, 0.3883], ["O", "4i", 0.2974, 0, 0.9417], ["O", "4i", 0.4632, 0, 0.7231]], "relaxed_in": "r²SCAN", "starting_structure": "a calculated one from the Materials Project"}, "ground_state": {"method": "r²SCAN", "program": "our DFT code", "energy_above_hull_meV_per_atom": 0, "magnetic_order_without_4f_moments": "none"}, "notes_on_the_results": {"notes": ["Of the 7.95 that the ions add to the mean permittivity, 2.21 comes from the vibration at 269 cm⁻¹ (kinetic energy 88% O and 12% Nd), 1.36 from that at 308 cm⁻¹ (87% O and 12% Nd) and 1.29 from that at 255 cm⁻¹ (92% O). The lowest vibration that adds 0.1 or more is at 160 cm⁻¹ (73% Nd, 16% Hg and 11% O), and adds 0.78. The polar vibrations' mean frequency, weighted by what each adds and taken over inverse squares, is 255 cm⁻¹. That leaves out those under 115 cm⁻¹, which together add only 0.09.", "The lowest optical vibration's kinetic energy is 90% Hg, and the highest one's 92% O.", "The structure's symmetry forbids piezoelectricity."]}, "run_times": {"this_property": ["Our DFT code, r²SCAN DFPT Γ-point phonons, permittivity and Born charges with their ground state (14 atoms, 81 k-points, 160-point k-mesh for the field's response in a reduced basis): 14 min on 16 vCPUs (Intel Xeon)."]}}